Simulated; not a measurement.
{"formula": "Cs5AsS4Br2", "space_group": "Amm2", "property": "spin–orbit splittings at the band edges", "method": {"name": "r²SCAN with spin–orbit coupling", "program": "dft", "known_error": "In our tests on 11 semiconductors with no atom heavier than tellurium, r²SCAN's split-off energies were typically 5% under the measured ones (in Carrier and Wei, arXiv:cond-mat/0403409), while its gaps are usually too narrow, and its spin splittings have had only one test against measurement (Sakano et al., arXiv:1205.3005)."}, "notes": ["The bands, and so the gap, were made self-consistent with spin–orbit coupling, with no atom moved.", "Coordinates of k are in the reciprocal axes of the conventional cell.", "The remaining notes are on the crystal's structure and ground state.", "The gap in r²SCAN+rVV10 is typically 20 to 30% too narrow, by our tests."], "values": {"r²SCAN_gap_without_the_coupling_eV": 2.57, "r²SCAN_gap_with_the_coupling_eV": 2.57, "valence_top_at": "near k = (0, 0.58, 0.42)", "conduction_bottom_at": "near k = (0.04, 1, 0)", "valence_spin_splitting_meV": 3, "valence_spin_splitting_coefficient_α_eV_Å": "under 0.05", "conduction_spin_splitting_meV": 1, "conduction_spin_splitting_coefficient_α_eV_Å": "under 0.05"}, "structure": {"cell": {"a": 10.406, "b": 11.367, "c": 8.25}, "sites": [["Cs", "2a", 0, 0, 0], ["Cs", "8f", 0.2721, 0.1859, 0.4753], ["As", "2b", 0.5, 0, 0.9475], ["S", "4c", 0.3284, 0, 0.0994], ["S", "4e", 0.5, 0.1523, 0.7882], ["Br", "4d", 0, 0.2363, 0.7284]], "relaxed_in": "r²SCAN+rVV10", "starting_structure": "a calculated one from the Alexandria database"}, "ground_state": {"method": "r²SCAN+rVV10", "program": "dft", "energy_above_hull_meV_per_atom": 86, "magnetic_order": "none"}, "notes_on_the_results": {"notes": ["Without the coupling, the valence edge at the zone-boundary point k = (0, 0.5, 0.5) has three levels within 273 meV. With it, the second pair of levels there lies 124 meV lower than the first, and the third 276 meV lower. The closest fit to one threefold level has a split-off energy of 36 meV. That doesn't count as a value, since unrelated levels can fit so small an energy by chance.", "Without the coupling, the conduction edge isn't a threefold level that lies clear of the other bands, so it gets no split-off energy.", "Spins at the valence edge: the band's two branches lie 2.7 meV apart. The edge lies 0.078 Å⁻¹ from the zone-boundary point k = (0, 0.5, 0.5), where time reversal makes them meet, and under 1 meV higher than the band there. Near that point they have no splitting that is linear in k, or one with a coefficient under 0.05 eV Å. The fit gives about 0.021, which is too small to be resolved here.", "Spins at the conduction edge: the band's two branches lie 1.1 meV apart. The edge lies 0.025 Å⁻¹ from the zone-boundary point k = (0, 1, 0), where time reversal makes them meet, and under 1 meV lower than the band there. Near that point they have no splitting that is linear in k, or one with a coefficient under 0.05 eV Å. The fit gives about 0.021, which is too small to be resolved here."]}, "run_times": {"this_property": ["r²SCAN single point, 2 runs (12 atoms): 17 s (24 k-points) and 30 s (96 k-points) on 4 vCPUs (Intel Xeon).", "r²SCAN single point with band energies, 2 runs (12 atoms, 24 k-points): 8 s (bands at 40 k-points) and 17 s (bands at 45 k-points) on 16 vCPUs.", "r²SCAN+SOC single point with band energies (12 atoms, 24 k-points, with a search for the band edges over many further k-points): 1.9 min on 16 vCPUs (Intel Xeon).", "Together these used 40 vCPU-minutes."]}}